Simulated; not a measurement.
{"formula": "CdSnP2", "space_group": "I-42d", "property": "band gap", "method": {"name": "HSE06, without phonons or spin–orbit coupling, but for the values that name the coupling", "program": "dft", "known_error": "In our tests on 150 semiconductors to which it gave 1 to 4 eV, HSE06 missed the measured gap by 0.3 eV on average, and was up to about 1 eV too narrow in ionic ones."}, "notes": ["The change that spin–orbit coupling makes to the gap is from HSE06 made self-consistent with it."], "values": {"band_gap_eV": 1.2, "gap_type": "direct", "valence_top_at": "Γ", "conduction_bottom_at": "Γ", "least_direct_gap_eV": 1.2, "band_gap_with_spin_orbit_eV": 1.19, "least_direct_gap_with_spin_orbit_eV": 1.19}, "measured": ["The measured band gap is 1.17 eV, at an unstated temperature, taken here to be of the form with space group I-42d (quoted by Nakatsuka et al., ACS Applied Energy Materials, 2018).", "A measured gap includes the effects of vibrations and of spin–orbit coupling, which usually narrow it, and an optical one is lower again by the exciton's binding. Where the gap is indirect, a value that isn't said to be direct or indirect may be the lowest direct gap.", "Measured: band gap 1.17 eV (chalcopyrite).", "Measured: band gap 1.17 eV (chalcopyrite, direct, lowest interband transition A).", "Measured: band gap 1.2 eV.", "Measured: band gap 1.17 eV."], "structure": {"cell": {"a": 5.911, "c": 11.551}, "sites": [["Cd", "4a", 0, 0, 0], ["Sn", "4b", 0, 0, 0.5], ["P", "8d", 0.2571, 0.25, 0.125]], "relaxed_in": "r²SCAN+rVV10", "starting_structure": "a calculated one from the Materials Project"}, "ground_state": {"method": "r²SCAN+rVV10", "program": "dft", "energy_above_hull_meV_per_atom": 0, "band_gap_eV": 0.81, "band_gap_with_spin_orbit_eV": 0.81, "magnetic_order": "none"}, "run_times": {"this_property": ["HSE06 single point, 2 runs (8 atoms): 7 s (16 k-points) and 16 s (75 k-points) on 16 vCPUs (AMD EPYC).", "HSE06+SOC single point (8 atoms, 16 k-points): 31 s on 16 vCPUs (AMD EPYC).", "Together these used 14 vCPU-minutes."]}}